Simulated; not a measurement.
{"step": "MoOCl* → MoO* + Cl*", "face": "hexagonal MoSi₂(10-11)", "about": "Part of a network of reactions for the thermal atomic layer deposition of MoSi2 on itself. The slab was cut from the crystal at rev-vdW-DF2's lattice (a = 4.612, c = 6.600 Å), and is 6.8 Å thick, with its lowest 45% of atoms held and Si outermost. In rev-vdW-DF2 it had the lowest surface energy, by only 0.7%, of 24 endings of 6 low-index faces that aren't polar, each in its smallest cell, at chemical potentials midway between those of the film's equilibria with its two neighbouring solids. In rev-vdW-DF2's tests of this slab with Cl, CO and an adatom, a finer k-mesh than the energies' moved an energy of adsorption by up to 0.02 eV (1.5%), a wider cell (where the site was the same) by 0.02 eV (1.3%), and more held layers by 0.03 eV (2.0%), where the percentages are of those energies' mean size. The solid MoSi2 of a cycle's reactions is the usual form, against which this one's static energy is +0.028 eV an atom in rev-vdW-DF2. The film is taken to be this form of the crystal, though it may grow in another, or be amorphous.", "method": "Plane-wave PAW DFT in our DFT code. rev-vdW-DF2 made the structures and vibrations, from starts that learned potentials proposed, and r²SCAN+rVV10, optB88-vdW and RPBE are single points on those structures. optB88-vdW is close kin to rev-vdW-DF2, so their agreement shows little, and RPBE has no dispersion, so it binds large fragments too weakly. A star marks what is adsorbed. Each fragment is alone in its cell on a clean face, where a film that grows is crowded and rough. Energies are electronic, with no zero-point energy unless they say so. The slab is Mo18Si42, with its lowest 27 atoms held, in a cell of 1.07 nm² by 22.5 Å, with a dipole correction. Its k-mesh is 2×2 shifted for structures and 3×3 for energies, which are extrapolated from a Gaussian smearing of 0.2 eV. Each energy had a search for lower electronic states. rev-vdW-DF2's also tested for a magnet, and the other methods have spin only where it found one. Wavenumbers are with the slab held still, so by the reduced mass the stretch of a bond to one of its atoms is too low, by up to about half where that atom is much the lighter. Reactants and products are each at their lowest found, and apart, from runs that aren't among those timed here. Atoms count as bonded within 1.22 times the sum of their covalent radii plus 0.1 Å, and hollows of different stacking aren't told apart.", "search": "The learned potential PET-MAD began 18 scans and 40 guesses with the bonds half made, and refined the lowest, which it also tried at 24 other places. Another learned potential climbed from 32 copies of the lowest tops. DFT tried 4 of the lowest paths, and a lower one may exist. Moves between sites and conformers are taken to be faster than the step. One calculator jumped between all these structures, which is the likely cause of any warning on its trajectory's energy.", "known_errors": ["Against 15 barriers of small molecules on Ru, Rh, Ir and NiAl, derived from measurements (three are those of functionals that match molecular beams, one of them RPBE), the mean absolute error was 0.41 eV (46% of the mean size) in rev-vdW-DF2, 0.50 (55%) in r²SCAN+rVV10, 0.35 (39%) in optB88-vdW and 0.16 (18%) in RPBE. On average rev-vdW-DF2 put the 7 from the gas 0.56 eV (77%) too low, the 5 splittings on the surface 0.29 eV (31%) too low and the 3 recombinations 0.28 eV (22%) too high. In rev-vdW-DF2, 29 differences between them of over 0.2 eV (0.87 on average) were 58% off, and 86% had the right sign. So rev-vdW-DF2 missed our pass mark (0.2 eV and 25%, with differences under 50% off and 85% right in sign). RPBE met it. Trends between faces are barely tested. No measured case had a halogen, a precursor or a large ligand, or was on Mo or a silicide.", "In all 26 whole reactions that were checked against tabulated enthalpies (of metal halides, carbonyls and RuO₄), all four methods put the way from the gaseous precursor to the film too far uphill, by a mean 1.6 to 1.9 eV a molecule (47% to 57% of the mean size). Their spread doesn't show this error, and how it's shared among the steps is unknown.", "A random 162 steps were searched again on PET-MAD alone, about three times as hard and from another seed. In rev-vdW-DF2 its top was over 0.1 eV lower (about 14% of a typical barrier) in 24, and that much higher in 11. Only 10 of the lower ones were converged saddles that lead to the products, and those were at most 0.5 eV lower.", "As a test of the program alone, VASP made r²SCAN+rVV10 single points on the same structures for 1099 steps of smaller fragments without spin. Its barriers differed from our DFT code's by a mean 0.004 eV (0.6% of their mean size), and by at most 0.03."], "outcome": "The top is a saddle that was converged on DFT's forces, with a negative curvature along its mode. DFT relaxations from its two sides gave the structures before and after it. Those could stop at 0.05 eV/Å, so either may be a shelf and no true minimum.", "top_above_the_reactants_eV": {"rev-vdW-DF2": 0.93, "r²SCAN+rVV10": 0.91, "optB88-vdW": 0.95, "RPBE": 0.86, "range": "0.09 eV, 10% of their mean size (0.04 eV without RPBE)"}, "reaction_energy_eV": {"rev-vdW-DF2": 0.29, "r²SCAN+rVV10": 0.24, "optB88-vdW": 0.28, "RPBE": 0.32, "range": "0.08 eV, 28% of their mean size (0.05 eV without RPBE)", "signs": "agree"}, "rates": {"about": "By transition-state theory, at kT/h over the highest in free energy of the top and the two sides, with no tunnelling, diffusion or count of equivalent paths. Where two fragments meet, a constant is per site, and is to be multiplied by both coverages. The adsorbate's atoms vibrate harmonically on a rigid slab, with imaginary modes and those under 50 cm⁻¹ raised to that, which understates the entropy of what is loosely bound.", "°C": [200, 300, 400], "forward": {"rev-vdW-DF2_zero_point_change_to_the_top_eV": -0.01, "rev-vdW-DF2_prefactor_over_the_top_at_300_°C_per_s": "5.9e+12", "log10_rate_constant_per_s": {"rev-vdW-DF2": [3.0, 4.7, 5.9], "r²SCAN+rVV10": [3.2, 4.9, 6.0], "optB88-vdW": [2.7, 4.5, 5.7], "RPBE": [3.8, 5.4, 6.5], "range": [1.1, 0.9, 0.8], "range_without_RPBE": [0.5, 0.4, 0.3]}}, "backward": {"rev-vdW-DF2_zero_point_change_to_the_top_eV": -0.01, "rev-vdW-DF2_prefactor_over_the_top_at_300_°C_per_s": "6.6e+12", "log10_rate_constant_per_s": {"rev-vdW-DF2": [6.1, 7.3, 8.1], "r²SCAN+rVV10": [5.8, 7.0, 7.9], "optB88-vdW": [5.7, 7.0, 7.9], "RPBE": [7.3, 8.2, 8.9], "range": [1.6, 1.2, 1.0], "range_without_RPBE": [0.4, 0.3, 0.2]}}}, "in_rev-vdW-DF2": {"apart": {"MoOCl*": "Mo to 2 Mo and 3 Si; Cl to 1 Si; O to 1 Mo and 1 Si", "MoO*": "Mo to 2 Mo and 3 Si; O to 1 Mo and 1 Si", "Cl*": "Cl to 1 Mo and 1 Si"}, "along_the_path": {"before": {"eV_against_the_top_on_the_structures_mesh": -0.23, "parting_Mo1–Cl2_Å": 2.52, "bonded": "Mo to 2 Mo and 3 Si; Cl to 1 Si; O to 1 Mo and 1 Si"}, "top": {"eV_against_the_top_on_the_structures_mesh": 0.0, "parting_Mo1–Cl2_Å": 3.16, "bonded": "Mo to 2 Mo and 3 Si; Cl to 1 Si; O to 1 Mo and 1 Si"}, "after": {"eV_against_the_top_on_the_structures_mesh": -0.3, "parting_Mo1–Cl2_Å": 4.1, "bonded": "Mo to 2 Mo and 3 Si; Cl to 2 Si; O to 1 Mo and 1 Si"}}, "at_the_top": {"bonds_to_the_slab_Å": {"Mo1–Mo(s)": [2.38, 2.7], "Mo1–Si(s)": [2.46, 2.65, 2.79], "Cl2–Si(s)": [2.16], "O3–Si(s)": [1.7], "O3–Mo(s)": [2.21]}, "own_bonds_Å": {"Mo1–O3": 2.03}, "bader_charge_e": -1.47, "bader_charges_e": {"Mo1": 0.6, "Cl2": -0.71, "O3": -1.37}, "work_function_eV": {"clean": 5.07, "with_it": 4.8}, "d_band_centre_of_the_bonded_atoms_when_clean_eV": -0.19, "largest_move_of_a_slab_atom_Å": 0.54, "wavenumbers_cm-1": "89i 79 132 158 210 273 314 363 613", "structure_Å": "Mo1 0.00 0.00 0.46; Cl2 2.16 -1.76 1.95; O3 -1.82 0.90 0.58; Mo(s) 0.45 -0.89 -1.70; Mo(s) -0.92 1.98 -1.13; Si(s) 1.66 1.66 -0.28; Si(s) -1.61 -2.12 -0.37; Si(s) 2.43 -0.94 -0.03; Si(s) -3.39 0.44 0.11"}}, "run_times": ["a search for a fragment's poses with the learned potential PET-MAD (63 atoms): 394 s on 16 vCPUs (Intel Xeon).", "a search for a step's saddles with the learned potential PET-MAD (63 atoms): 1,915 s on 16 vCPUs (Intel Xeon).", "rev-vdW-DF2 search for a saddle and its ends in our DFT code, with the learned potential PET-MAD choosing the steps, 2 runs (63 atoms): 584 to 587 s each on 16 vCPUs (AMD EPYC).", "rev-vdW-DF2 relaxation of a slab in our DFT code (60 atoms): 35 s on 16 vCPUs (Intel Xeon).", "rev-vdW-DF2 single point on a slab in our DFT code, with a search for lower electronic states, 3 runs (60 to 63 atoms): 17 to 202 s each on 16 vCPUs (AMD EPYC).", "r²SCAN+rVV10 single point on a slab in our DFT code, with a search for lower electronic states, 2 runs (60 to 63 atoms): 61 to 117 s each on 16 vCPUs (AMD EPYC).", "optB88-vdW single point on a slab in our DFT code, with a search for lower electronic states, 2 runs (60 to 63 atoms): 64 to 101 s each on 16 vCPUs (Intel Xeon).", "RPBE single point on a slab in our DFT code, with a search for lower electronic states, 2 runs (60 to 63 atoms): 20 to 34 s each on 16 vCPUs (AMD EPYC, Intel Xeon).", "searches for saddles and their ends with a learned potential, and not DFT (63 atoms): 20 s on one shared H100.", "rev-vdW-DF2 force constants of an adsorbate by finite differences in our DFT code (63 atoms): 406 s on 16 vCPUs (Intel Xeon)."]}